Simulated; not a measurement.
{"formula": "NiAl2S4", "space_group": "P4_122", "property": "lattice thermal conductivity", "of": {"temperature_K": 600}, "method": {"name": "the phonons' Boltzmann equation with three-phonon, four-phonon and isotope scattering but none by spins, and wave-like tunnelling between branches, on forces from r²SCAN", "program": "The DFT code, phono3py 4.13 and FourPhonon 1.3, with our own scripts for the force constants", "known_error": "In our test of r²SCAN near 300 K on 44 crystals that are bonded in three dimensions, it lay typically 13% above single crystals' measured values and 50% above polycrystals', and one in ten was off by a factor of 2. None of those was a metal or a magnet, or held hydrogen."}, "notes": ["The crystal is taken as perfectly ordered, and any mixing of its elements on one kind of site, as in a solid solution, would usually lower the conductivity, and greatly if their masses differ widely.", "The conductivity is a mean over directions, for the perfect lattice as it is at 0 K, whether or not that survives to this temperature.", "The force constants were fitted to the forces in 26 randomly displaced supercells, with Born charges found by perturbation theory with PBEsol+U, on the crystal as relaxed in that, with a U of 6.2 eV on Ni.", "The forces are those of the antiferromagnetic state that was calculated, at 0 K. Heat that the spins carry is left out, and so is their scattering of phonons. That scattering would lower the lattice's part, above all where the spins are disordered. In our test at 300 K, MnF₂, MnO and MnTe, and NiO and Fe₂O₃ with a U, came out at 0.7 to 1.4 times their measured conductivities, but Cr₂O₃ at 3.4 times.", "The strongest bonds set the cubic forces' share, which says little of a loosely held atom.", "The carriers' medians are weighted by the heat that each mode carries, and that of the free path needn't be the product of the other two. These medians follow whichever modes still carry the heat, so more scattering can raise them.", "Branches are counted from the lowest at each wavevector.", "The phonons' mesh has 245 wavevectors, and a listed mode's share of the heat is that of all its equivalent wavevectors together. The modes nearest Γ also stand for the longer waves that the mesh misses, so their shares, and those of the lowest frequencies, depend on the mesh.", "Tunnelling between branches is in the conductivity, and is left out of the shares of the heat and of the medians.", "An element's sites are numbered in the order in which the structure lists them.", "The heat capacity and the diffusivity too are the vibrations' alone.", "Wavevectors q are in the reciprocal axes of the conventional cell.", "The remaining notes are on the crystal's structure and ground state.", "r²SCAN can choose the wrong magnetic order, or give one to a crystal that really has none."], "caution": "The crystal's structure or ground state is in some doubt; see the notes after the results.", "structure": {"cell": {"a": 7.008, "c": 9.946}, "sites": [["Ni", "4a", 0, 0.2463, 0], ["Al", "4b", 0.5, 0.2421, 0], ["Al", "4c", 0.2505, 0.2505, 0.375], ["S", "8d", 0.0134, 0.2495, 0.7574], ["S", "8d", 0.2509, 0.4825, 0.9919]], "relaxed_in": "r²SCAN", "starting_structure": "a calculated one from the Open Quantum Materials Database"}, "values": {"conductivity_W_per_m_K": 6.1, "conductivity_by_axis_W_per_m_K": {"a": 5.9, "b": 5.9, "c": 6.3}, "isotopically_pure_conductivity_W_per_m_K": 6.1, "conductivity_in_100_nm_grains_W_per_m_K": 3.5, "conductivity_by_axis_within_one_100_nm_grain_W_per_m_K": {"a": 3.5, "b": 3.5, "c": 3.7}, "frequency_below_which_heat_is_carried_in_100_nm_grains_cm-1": {"50%": 82, "90%": 184}, "percent_of_heat_by_the_lowest_three_branches_in_100_nm_grains": 68, "lattice_thermal_diffusivity_mm2_per_s": 2.7, "isochoric_heat_capacity_MJ_per_m3_K": 2.28, "heat_carriers": {"median_free_path_nm": 69, "median_speed_km_per_s": 4.2, "median_lifetime_ps": 14, "percent_of_heat_capacity_that_carries_half_the_heat": 0.33}, "frequency_below_which_heat_is_carried_cm-1": {"50%": 61, "90%": 121}, "percent_of_heat_by_frequency_cm-1": {"0 to 40": 27, "40 to 60": 22, "60 to 80": 19, "80 to 100": 15, "100 to 120": 8, "120 to 140": 2, "140 to 160": 1, "160 to 180": 1, "180 to 200": 2, "over 200": 4}, "percent_of_heat_by_branch": {"1": 22, "2": 40, "3": 20, "4": 6, "5": 2, "6": 0, "7 to 84": 10}, "modes_that_carry_the_most_heat": [{"branch": 2, "at": "q = (1/7, 0, 0)", "equivalent_wavevectors": 4, "frequency_cm-1": 31, "speed_km_per_s": 4.6, "lifetime_ps": 100, "percent_of_heat": 10.2}, {"branch": 3, "at": "q = (1/7, 0, 0)", "equivalent_wavevectors": 4, "frequency_cm-1": 50, "speed_km_per_s": 7.2, "lifetime_ps": 22, "percent_of_heat": 5.2}, {"branch": 2, "at": "q = (0, 0, 1/5)", "equivalent_wavevectors": 2, "frequency_cm-1": 31, "speed_km_per_s": 4.5, "lifetime_ps": 100, "percent_of_heat": 4.7}, {"branch": 1, "at": "q = (0, 0, 1/5)", "equivalent_wavevectors": 2, "frequency_cm-1": 31, "speed_km_per_s": 4.5, "lifetime_ps": 100, "percent_of_heat": 4.7}, {"branch": 3, "at": "q = (1/7, 0, 1/5)", "equivalent_wavevectors": 8, "frequency_cm-1": 72, "speed_km_per_s": 7.1, "lifetime_ps": 12, "percent_of_heat": 4.6}, {"branch": 2, "at": "q = (1/7, 1/7, 0)", "equivalent_wavevectors": 4, "frequency_cm-1": 44, "speed_km_per_s": 4.3, "lifetime_ps": 50, "percent_of_heat": 3.8}, {"branch": 1, "at": "q = (1/7, 1/7, 0)", "equivalent_wavevectors": 4, "frequency_cm-1": 44, "speed_km_per_s": 4.4, "lifetime_ps": 49, "percent_of_heat": 3.8}, {"branch": 2, "at": "q = (1/7, 1/7, 1/5)", "equivalent_wavevectors": 8, "frequency_cm-1": 54, "speed_km_per_s": 4.4, "lifetime_ps": 26, "percent_of_heat": 3.6}], "heat_capacity_weighted_anharmonic_linewidth_percent_of_frequency": 2.0, "cubic_forces_at_classical_thermal_displacements_percent_of_harmonic": 24, "four_phonon_percent_of_heat_carrying_phonons_scattering": 6, "tunnelling_percent_of_conductivity": 10}, "ground_state": {"method": "r²SCAN", "program": "dft", "energy_above_hull_meV_per_atom": 0, "magnetic_order": "antiferromagnetic"}, "notes_on_the_results": {"notes": ["The conductivity would be 6% higher without four-phonon scattering, and unchanged in the relaxation-time approximation.", "Our own correction for the longest sound waves, which phono3py's mesh samples poorly, gives 18% of the conductivity.", "The grains' walls are taken to scatter every phonon. The conductivity in grains includes 0.60 W/(m K) of tunnelling, which was calculated again with the walls' scattering added to the modes' widths. The values by axis within one grain include tunnelling.", "Tunnelling isn't calculated again for the mean values without four-phonon scattering and with one isotope of each element, but is held at 0.60 W/(m K).", "By the fitted force constants, the lowest optical mode at Γ is 111 cm⁻¹, moving the atoms mostly perpendicular to c, with 49% of its kinetic energy on Ni and 41% on S (22% on S1 and 19% on S2); and the lowest mode of the waves that double the cell, at Z, is 73 cm⁻¹, moving the atoms mostly perpendicular to c, with 50% of its kinetic energy on S (26% on S1 and 25% on S2), 29% on Ni and 21% on Al (11% on Al1). A mode can be low because its atoms are heavy, so these shares needn't show which atom is held most loosely.", "A separate calculation of its harmonic spectrum, by frozen waves, found no imaginary mode at its own wavevectors.", "The remaining notes are on the crystal's structure and ground state.", "Without a U, the gap in r²SCAN of a compound with moments on an open d shell can be several times too narrow."]}, "run_times": {"this_property": ["Drawing of randomly displaced supercells: 4 s on 4 vCPUs (Intel Xeon).", "r²SCAN single point, 30 runs (spin-polarised): from 47 s (224 atoms, 2 k-points) to 5.8 min (280 atoms, 4 k-points) on 16 vCPUs, summing to 79 min.", "PBEsol+U single point, 2 runs (56 atoms, spin-polarised): 13 s (3×3×3 k-mesh) and 39 s (54 k-points) on 16 vCPUs (Intel Xeon).", "PBEsol+U relaxation (56 atoms, 3×3×3 k-mesh, spin-polarised, 5 steps): 16 s on 16 vCPUs (AMD EPYC).", "PBEsol+U single point with band energies, 5 runs (56 atoms, 54 k-points, spin-polarised): from 63 s (bands at 15 k-points) to 3.1 min (bands at 19 k-points) on 16 vCPUs (Intel Xeon), summing to 8.1 min.", "PBEsol+U DFPT permittivity and Born charges with their ground state (56 atoms, 3×3×3 k-mesh, further k-points of its own for the field's response, spin-polarised): 3.2 min on 16 vCPUs (Intel Xeon).", "phono3py and FourPhonon, phonon Boltzmann transport with three-phonon scattering and randomly sampled four-phonon processes, after a fit of force constants to given forces (28 atoms, 245 three-phonon q-points): 4.7 min on 16 vCPUs (Intel Xeon).", "Together these used 26 vCPU-hours."]}}